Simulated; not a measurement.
{"formula": "C2H10K4N2OPbSe4", "space_group": "P-1", "property": "spin–orbit splittings at the band edges", "method": {"name": "r²SCAN with spin–orbit coupling", "program": "dft", "known_error": "In our tests on 11 semiconductors with no atom heavier than tellurium, r²SCAN's split-off energies were typically 5% under the measured ones (in Carrier and Wei, arXiv:cond-mat/0403409), while its gaps are usually too narrow, and its spin splittings have had only one test against measurement (Sakano et al., arXiv:1205.3005)."}, "notes": ["The bands, and so the gap, were made self-consistent with spin–orbit coupling, with no atom moved.", "The crystal has an inversion, which with time reversal keeps every level twofold, so no band's spins are split.", "Coordinates of k are in the reciprocal axes of the conventional cell."], "caution": "The crystal's structure or ground state is in some doubt; see the notes after the results.", "values": {"r²SCAN_gap_without_the_coupling_eV": 1.65, "r²SCAN_gap_with_the_coupling_eV": 1.65, "valence_top_at": "zone-boundary point k = (0, 0, 0.5)", "conduction_bottom_at": "Γ", "valence_spin_splitting_meV": 0, "valence_spin_splitting_coefficient_α_eV_Å": 0, "conduction_spin_splitting_meV": 0, "conduction_spin_splitting_coefficient_α_eV_Å": 0}, "structure": {"cell": {"a": 7.989, "b": 8.163, "c": 12.644, "alpha": 92.79, "beta": 102.42, "gamma": 92.9}, "sites": [["K", "2i", 0.0147, 0.2527, 0.066], ["K", "2i", 0.2726, 0.5857, 0.5553], ["K", "2i", 0.2793, 0.3861, 0.8109], ["K", "2i", 0.3475, 0.1285, 0.3542], ["Pb", "2i", 0.2273, 0.6562, 0.2384], ["C", "2i", 0.0451, 0.9195, 0.501], ["C", "2i", 0.4143, 0.0277, 0.9707], ["O", "2i", 0.459, 0.6936, 0.7629], ["N", "2i", 0.1796, 0.9032, 0.598], ["N", "2i", 0.3943, 0.999, 0.8531], ["H", "2i", 0.051, 0.184, 0.5059], ["H", "2i", 0.099, 0.9053, 0.4285], ["H", "2i", 0.1248, 0.9054, 0.6637], ["H", "2i", 0.2644, 1.004, 0.6097], ["H", "2i", 0.2736, 0.0272, 0.8156], ["H", "2i", 0.3115, 0.9561, 0.996], ["H", "2i", 0.405, 0.1575, 0.9957], ["H", "2i", 0.4278, 0.7949, 0.7995], ["H", "2i", 0.4776, 0.0773, 0.8261], ["H", "2i", 0.4637, 0.3602, 0.1799], ["Se", "2i", 0.0382, 0.9061, 0.185], ["Se", "2i", 0.0577, 0.4241, 0.3154], ["Se", "2i", 0.3171, 0.5486, 0.0611], ["Se", "2i", 0.4907, 0.2463, 0.6169]], "relaxed_in": "r²SCAN+rVV10", "starting_structure": "a measured one from the Crystallography Open Database"}, "ground_state": {"method": "r²SCAN+rVV10", "program": "dft", "energy_above_hull_meV_per_atom": 41, "magnetic_order": "none"}, "notes_on_the_results": {"notes": ["Without the coupling, neither edge is a threefold level that lies clear of the other bands, so no split-off energy is given.", "The remaining notes are on the crystal's structure and ground state.", "Spin–orbit coupling narrows the gap in r²SCAN+rVV10 little, if at all. In our tests on such compounds of Pb, Bi or Po, that gap was typically 20 to 30% narrower than HSE06's, which may itself be too wide."]}, "run_times": {"this_property": ["r²SCAN single point, 2 runs (48 atoms): 12 s (12 k-points) and 28 s (60 k-points) on 16 vCPUs (AMD EPYC).", "r²SCAN single point with band energies, 2 runs (48 atoms, 12 k-points): 17 s (bands at 22 k-points) and 32 s (bands at 58 k-points) on 16 vCPUs (AMD EPYC).", "r²SCAN+SOC single point with band energies (48 atoms, 12 k-points, with a search for the band edges over many further k-points): 44 s on 16 vCPUs (AMD EPYC).", "Together these used 35 vCPU-minutes."]}}